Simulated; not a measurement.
{"formula": "C10H8AgClN2", "space_group": "C2/c", "property": "orbital make-up of the electronic states", "method": {"name": "r²SCAN+rVV10, with Löwdin's projections of the states", "program": "our DFT code", "known_error": "In our tests on 61 crystals, our DFT code and VASP agreed within 0.05 eV on a centre and 1 point on a share nine times in ten, but another choice of orbitals often changes a share by 10 to 60% of itself, and typically moves a centre by 0.1 eV, or by 0.3 for an early metal's d and 0.7 for a metal's p."}, "notes": ["Our DFT code projects the states on free atoms' orbitals, made orthogonal by Löwdin's method, and our own script averages over energy, so counts and shares are approximate.", "A shell's centre is the mean energy of the middle 80% of its filled states, over all its element's atoms, and its marks are the means around their 10% and 90% points. Its count includes its share of the bonds, so a formally empty shell has one too.", "Energies are from the valence-band top, and states are counted down to −12 eV. A shell may have gaps between its marks, so its centre is a mean and needn't be a level. Weight in a distant band can pull a mark far out, and the centre too.", "The shares of the highest filled and the lowest empty state are means over any states that are degenerate with them. Those within 0.3 eV can differ, since a flatter band nearby can outweigh that state.", "The rest of the states lies in shells that aren't named, such as most elements' outer s, or in no orbital, as between the atoms. Most metals' empty p shells aren't projected on, so their neighbours' counts and shares take in part of that weight.", "The remaining notes are on the crystal's structure and ground state.", "r²SCAN+rVV10 puts Cu's and Ag's filled d levels too high, so such a compound's gap is typically 0.6 to 1.1 eV too narrow, and can close."], "caution": "Some of these results are doubtful; see the notes after them.", "structure": {"cell": {"a": 12.827, "b": 13.328, "c": 5.833, "beta": 116.54}, "sites": [["Ag", "4e", 0, 0.0822, 0.25], ["C", "8f", 0.064, 0.3648, 0.3128], ["C", "8f", 0.1256, 0.3988, 0.1821], ["C", "8f", 0.1285, 0.3368, 0.5687], ["C", "8f", 0.2458, 0.4059, 0.3103], ["C", "8f", 0.2487, 0.3467, 0.6828], ["N", "8f", 0.1929, 0.1186, 0.4422], ["H", "8f", 0.0803, 0.4229, -0.0158], ["H", "8f", 0.086, 0.3039, 0.6749], ["H", "8f", 0.198, 0.1729, 0.1178], ["H", "8f", 0.2034, 0.068, 0.7849], ["Cl", "4e", 0, 0.8798, 0.25]], "relaxed_in": "r²SCAN+rVV10", "starting_structure": "a measured one from the Crystallography Open Database"}, "values": {"filled_shells": {"Ag 4d": {"electrons_per_atom": 9.9, "centre_eV": -2.07, "lower_mark_eV": -3.6, "upper_mark_eV": -0.7}, "C 2p": {"electrons_per_atom": 2.6, "centre_eV": -5.95, "lower_mark_eV": -9.6, "upper_mark_eV": -2.5}, "N 2p": {"electrons_per_atom": 3.3, "centre_eV": -5.15, "lower_mark_eV": -9.0, "upper_mark_eV": -2.1}, "H 1s": {"electrons_per_atom": 0.7, "centre_eV": -6.92, "lower_mark_eV": -10.0, "upper_mark_eV": -4.4}, "Cl 3p": {"electrons_per_atom": 5.7, "centre_eV": -2.22, "lower_mark_eV": -3.4, "upper_mark_eV": -0.8}}, "shares_within_0.3_eV_of_the_valence_band_top_percent": {"Ag 4d": 50, "Cl 3p": 24, "N 2p": 14, "C 2p": 3, "H 1s": 1, "the rest": 7}, "shares_within_0.3_eV_of_the_conduction_band_bottom_percent": {"C 2p": 67, "N 2p": 27, "Ag 4d": 1, "the rest": 4}, "shares_of_the_highest_filled_state_percent": {"Ag 4d": 50, "Cl 3p": 25, "N 2p": 15, "C 2p": 3, "H 1s": 1, "the rest": 6}, "shares_of_the_lowest_empty_state_percent": {"C 2p": 70, "N 2p": 25, "Ag 4d": 1, "the rest": 4}}, "ground_state": {"method": "r²SCAN+rVV10", "program": "our DFT code", "energy_above_hull_meV_per_atom": 236, "magnetic_order": "none"}, "notes_on_the_results": {"notes": ["What a shell has below the lowest energy that is counted, as in the 2s bands of N, O and F, is left out, so its count can be short. That limit may run through a band here, so the marks and centres of H 1s may depend on it."]}, "run_times": {"this_property": ["Our DFT code, r²SCAN+rVV10 single point with density of states (44 atoms, 45 k-points, 539-point k-mesh for the density of states): 52 s on 16 vCPUs (AMD EPYC)."]}}